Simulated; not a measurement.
{"formula": "CoBr2", "space_group": "P-3m1", "property": "a magnetic insulator's quasiparticle gap, and each spin's band edges", "method": {"name": "spin-polarised G₀W₀, starting from the crystal as relaxed in r²SCAN+U+rVV10 (U = 2.3 eV on Co)", "program": "VASP 6.6.1; our DFT code", "settings": {"start": "HSE06"}, "as_run": ["G₀W₀ from HSE06, by VASP, on its structure and magnetic order from r²SCAN+U+rVV10, with the screening's full dependence on frequency and without spin–orbit coupling or phonons. The d orbitals of Co are filled as in the ground state, but neither HSE06 nor G₀W₀ has a U.", "The shifts are those of like states in self-consistent r²SCAN+U, at the edges' k-points and others near them in energy. That run has a U of 4 eV, starts from the collinear filling of the d orbitals, and tries no other."], "by_quantity": ["band gap, least direct gap: G₀W₀ from HSE06", "band gap: G₀W₀ from HSE06 with spin–orbit coupling"], "spin_orbit_shift_from": {"band gap": "r²SCAN+U"}, "in_general": "One step of many-body perturbation theory corrects each spin's band edges, in the ground state's magnetic order. Multiplets and phonons are left out, as is spin–orbit coupling unless named. Against 15 magnets' measured, mostly optical gaps, G₀W₀ from r²SCAN missed by 0.35 eV on average. From HSE06 it was near for Mn²⁺, and otherwise 0.8–1.8 eV too wide. In one more, nearly gapless in r²SCAN, both were far too narrow. VASP calculates every self-energy. Our own scripts extrapolate its results in mesh and basis, carry the basis's effect from state to state by a fit, interpolate between k-points, and add spin–orbit shifts from r²SCAN+U, or else PBEsol+U.", "caveats": ["In tests on several magnets, a second GW code with other pseudopotentials gave gaps up to 0.6 eV wider or narrower, which the stated numerical error doesn't cover."]}, "caution": "Some of these results are doubtful; see the notes after them.", "values": {"band_gap_by_G₀W₀_from_HSE06_in_eV": 4.94, "least_direct_gap_within_one_spin_by_G₀W₀_from_HSE06_in_eV": 4.94, "splitting_of_the_conduction_edge_between_the_spins_by_G₀W₀_from_HSE06_in_eV": 0, "splitting_of_the_valence_edge_between_the_spins_by_G₀W₀_from_HSE06_in_eV": 0, "edges_in_opposite_spins_by_G₀W₀_from_HSE06": false, "band_gap_of_the_HSE06_run_from_which_G₀W₀_starts_in_eV": 3.56, "margin_from_the_conduction_edge_up_to_the_lowest_empty_d_level_by_G₀W₀_from_HSE06_in_eV": 0, "band_gap_by_G₀W₀_from_HSE06_with_spin–orbit_coupling_in_eV": 4.79, "splitting_of_the_conduction_edge_between_the_spins_by_G₀W₀_from_HSE06_with_spin–orbit_coupling_in_eV": 0, "margin_from_the_conduction_edge_up_to_the_lowest_empty_d_level_by_G₀W₀_from_HSE06_with_spin–orbit_coupling_in_eV": 0}, "structure": {"cell": {"a": 3.745, "c": 6.101}, "sites": [["Co", "1a", 0, 0, 0], ["Br", "2d", "1/3", "2/3", 0.2356]], "relaxed_in": "r²SCAN+U+rVV10 (U = 2.3 eV on Co)", "starting_structure": "a calculated one from the Materials Project"}, "notes_on_the_results": {"notes": ["G₀W₀ from HSE06, by VASP, on its structure and magnetic order from r²SCAN+U+rVV10, with the screening's full dependence on frequency and without spin–orbit coupling or phonons. The d orbitals of Co are filled as in the ground state, but neither HSE06 nor G₀W₀ has a U.", "Band gap by G₀W₀: 4.94 eV, direct. That is in the zone of the magnetic cell, which is twice as large as the crystal's primitive cell and folds its bands. Other k-points, in another valley or along a flat band, lie so near an edge in energy that whether the gap is direct is too close to tell.", "By their charge within the atoms' spheres, the states at the top are 60% Br p and 16% Co d, and those at the bottom 74% Co d. In these runs HSE06's own gap is 3.56 eV. The electrons' permittivity ε∞, in the RPA on HSE06's orbitals, is 3.5 on the finest mesh. The quasiparticles' weights Z are 0.81 at the top and 0.73 at the bottom.", "Convergence: meshes of 18 and 32 k-points, with the screening and the empty bands cut off at 100 eV, put the two edge states 5.23 eV apart. Extrapolating the mesh changes that by 0.00 eV, and extrapolating the basis by −0.28 eV. These steps are numerical, and only their sum is G₀W₀'s gap. The basis's effect was found by G₀W₀ from r²SCAN+U on a coarse mesh, with cutoffs of up to 370 eV, and carried to these states by a fit on their orbitals. The gap's numerical error is about ±0.13 eV, mostly from the basis.", "With spin–orbit coupling and the spins along c, the gap is 4.79 eV. The shifts are those of like states in self-consistent r²SCAN+U, at the edges' k-points and others near them in energy. That run has a U of 4 eV, starts from the collinear filling of the d orbitals, and tries no other."], "on_the_method": {"caveats": ["Its least direct gap is in the zone of its magnetic cell, which is larger than the crystal's primitive cell and folds its bands, so an indirect gap can appear direct.", "The gap's numerical error is about ±0.13 eV, mostly from the basis."], "uncertainty_of_the_calculation": {"band gap": "0.13 eV"}}}, "run_times": {"this_calculation": ["Our DFT code, r²SCAN+U+rVV10 single point with band energies (6 atoms, 300 k-points, bands at 8 k-points, spin-polarised): 11 s on 4 vCPUs (AMD EPYC)."]}}